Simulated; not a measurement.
{"formula": "CuGeAsSe", "space_group": "R3m", "property": "thermal expansion", "method": {"name": "the quasi-harmonic approximation to first order (Grüneisen's relation), by finite displacements in r²SCAN", "program": "The DFT code for the forces and stresses, with our own scripts for the phonons and their sums", "known_error": "In our test of r²SCAN on 24 metals, mostly elements, the mean coefficient near 300 K was typically 10% from the measured one, and nine in ten were within 27%, while along an axis r²SCAN and PBEsol differed by up to 7 × 10⁻⁶/K in seven metals, and by 17 in a layered one."}, "notes": ["The phonons are frozen waves at 4 special wavevectors, in supercells of up to 16 atoms, with the crystal pulled and pushed by up to 0.8%.", "The modes and the stiffness are kept as at 0 K, so above 300 K a real crystal's coefficient usually rises further than these do.", "The full quasi-harmonic approximation, which lets the crystal soften as it swells and here, as a simplification, takes each frequency as a straight line in the strain, is no surer than the first order.", "The listed modes are at the volume of 0 K, and their Grüneisen parameters are for pressure from all sides. A single mode's is less sure than a group's, above all at a low frequency.", "In a metal the axes are much less sure than their mean.", "Left out are defects, melting and other changes of phase, and any anharmonicity beyond the modes' shift with strain.", "A mean coefficient is over the directions, and at one temperature unless a range is named. The bulk moduli are Reuss's bound. Those at 0 and 300 K are the static lattice's at those temperatures' volumes, so they have only the softening that comes from swelling. The modes are grouped by frequency, and their Grüneisen parameters are weighted by heat capacity. Those, the thermal pressures and any compliances are at the volume of 0 K with zero-point motion, and the mean coefficient is the thermal pressure over three times the modulus there.", "Wavevectors q are in the reciprocal axes of the conventional cell.", "The remaining notes are on the crystal's structure and ground state.", "r²SCAN puts Cu's and Ag's filled d levels too high, so such a compound's gap is typically 0.6 to 1.1 eV too narrow, and can close."], "values": {"mean_linear_expansion_at_300_K_1e-6_per_K": 9.1, "expansion_by_axis_at_300_K_1e-6_per_K": {"a": 8.7, "b": 8.7, "c": 9.9}, "thermal_pressure_by_axis_at_300_K_MPa_per_K": {"a": 1.8, "b": 1.8, "c": 2.1}, "compliances_at_0_K_per_TPa": {"S11 + S12": 7.12, "S13": -2.01, "S33": 8.34}, "mean_linear_expansion_by_temperature_1e-6_per_K": {"100 K": 4.8, "200 K": 8.2, "300 K": 9.1, "400 K": 9.5, "500 K": 9.7, "700 K": 9.9, "1000 K": 10.1, "1300 K": 10.2}, "mean_linear_expansion_from_300_to_1000_K_1e-6_per_K": 9.8, "fully_quasi_harmonic_expansion_at_300_K_1e-6_per_K": 9.6, "electrons_part_of_expansion_1e-6_per_K": 0.1, "mean_gruneisen_parameter_at_300_K": 1.05, "mean_frequency_by_third_of_the_modes_cm-1": {"lowest": 78, "middle": 171, "highest": 237}, "gruneisen_parameter_by_third_of_the_modes": {"lowest": -0.2, "middle": 1.8, "highest": 1.6}, "part_of_mean_expansion_by_third_of_the_modes_1e-6_per_K": {"lowest": -0.6, "middle": 5.1, "highest": 4.5}, "thermal_pressure_at_300_K_MPa_per_K": 1.9, "zero_point_swelling_percent_of_volume": 0.45, "volume_at_300_K_Å3_per_atom": 21.95, "density_at_300_K_g_per_cm3": 5.49, "static_bulk_modulus_GPa": 70, "bulk_modulus_at_0_K_GPa": 69, "bulk_modulus_at_300_K_GPa": 67, "heat_capacity_at_constant_pressure_at_300_K_J_per_K_mol_atoms": 23.8, "specific_heat_at_300_K_J_per_g_K": 0.329, "electrons_part_of_heat_capacity_J_per_K_mol_atoms": 0.1, "calculated_wavevectors": [{"at": "q = (0, 1/4, 1/2)", "percent_of_zone": 25.0, "modes_as_cm-1_and_gruneisen_parameter": [[43, -0.8], [47, -0.4], [74, -0.6], [96, 0.4], [115, 1.3], [148, 1.7], [200, 1.81], [207, 2.47], [211, 2.08], [231, 1.35], [243, 1.4], [271, 1.31]]}, {"at": "q = (1/4, 0, 1)", "percent_of_zone": 25.0, "modes_as_cm-1_and_gruneisen_parameter": [[56, -0.8], [65, -0.2], [73, -0.1], [98, 0.6], [117, 1.5], [139, 1.5], [199, 1.91], [207, 2.43], [212, 2.0], [231, 1.35], [239, 1.44], [276, 1.27]]}, {"at": "q = (1/4, 1/4, 0)", "percent_of_zone": 25.0, "modes_as_cm-1_and_gruneisen_parameter": [[63, -0.6], [82, 0.0], [99, 0.1], [109, 0.3], [146, 1.5], [165, 1.9], [183, 1.5], [201, 1.99], [220, 2.17], [223, 1.82], [231, 1.54], [265, 1.39]]}, {"at": "q = (1/4, 1/4, 3/2)", "percent_of_zone": 25.0, "modes_as_cm-1_and_gruneisen_parameter": [[69, -0.8], [74, -0.6], [85, 0.0], [108, 0.3], [152, 1.9], [162, 1.4], [194, 1.64], [199, 2.07], [221, 2.19], [224, 1.73], [231, 1.57], [265, 1.37]]}]}, "structure": {"cell": {"a": 3.948, "c": 19.324}, "sites": [["Cu", "3a", 0, 0, 0], ["Ge", "3a", 0, 0, 0.4908], ["As", "3a", 0, 0, 0.8779], ["Se", "3a", 0, 0, 0.3682]], "relaxed_in": "r²SCAN", "starting_structure": "a calculated one from the Alexandria database"}, "ground_state": {"method": "r²SCAN", "program": "dft", "energy_above_hull_meV_per_atom": 0, "magnetic_order": "none"}, "notes_on_the_results": {"notes": ["As a check, a set that samples the zone more coarsely (2 special wavevectors, in supercells of up to 16 atoms) gives a mean coefficient of 9.1 × 10⁻⁶/K and a mean Grüneisen parameter of 1.04, both at 300 K. Along an axis the two sets' coefficients differ by up to 0.1 × 10⁻⁶/K. Both sets were chosen by the learned potentials PET-OMAD and PET-MAD, which give 8.8 and 5.8 × 10⁻⁶/K for the mean coefficient at 300 K, on structures that the potentials relaxed and DFT didn't.", "In the coarser set of wavevectors, the Grüneisen parameters of the groups of modes differ by up to 0.01, and their mean frequencies by up to 1%.", "Modes with a negative Grüneisen parameter cancel 9% of what the rest adds to the mean coefficient. In the coarser set that share is 9%.", "In DFT the crystal has no imaginary mode at the wavevectors that were calculated for these numbers, near the volume that zero-point motion gives it. The electrons are smeared by 0.25 eV, which can hide an instability that comes from states near the Fermi level. The crystal is stable throughout the zone in the learned potentials PET-OMAD, PET-MAD and PET-OMat, on structures that the potentials relaxed and DFT didn't.", "A separate calculation of its harmonic spectrum, by frozen waves, found no imaginary mode at its own wavevectors."]}, "run_times": {"this_property": ["The learned potential PET-OMAD, relaxation, and quasi-harmonic phonons in supercells (4-atom unit cell): 47 s on 4 vCPUs (AMD EPYC).", "The learned potential PET-MAD, relaxation, and quasi-harmonic phonons in supercells (4-atom unit cell): 69 s on 4 vCPUs (AMD EPYC).", "The learned potential PET-OMat, relaxation, and quasi-harmonic phonons in supercells (4-atom unit cell): 78 s on 4 vCPUs (AMD EPYC).", "r²SCAN single point, 16 runs (4 atoms, 1,728 k-points): 19 s to 2.2 min each on 4 vCPUs, summing to 13 min.", "r²SCAN single point, 112 runs (16 atoms): from 11 s (72 k-points) to 52 s (96 k-points) on 16 vCPUs, summing to 41 min.", "Together these used 12 vCPU-hours."]}}